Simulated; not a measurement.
{"material": "amorphous SiO₂/largely crystalline HfO₂ with an oxide layer of 50% Ce and 50% Te", "family": "dipole layers between amorphous silica and largely crystalline hafnia", "design": {"dopant": "Ce", "codopant": "Te", "share": 50}, "added_cations_1e14_per_cm2": {"Ce": 3.63, "Te": 3.63}, "method": "Learned potentials made this structure. NEP89 quenched the two films, and PET-MAD relaxed them, and then, with every mass set to 25 u, melted the middle of the stack at 5000 K, held it at 3200 K for 4.5 ps, cooled it to 1400 K in 9 ps and then to 100 K, and relaxed it. r²SCAN at 500 eV (PAW, Γ point, dipole correction) then relaxed it for up to 12 steps, towards 0.12 eV/Å. Atoms tagged 0 stayed where the potentials put them, and those tagged 2 moved as one body. The undoped stacks' and crystalline oxides' values were calculated beforehand in the DFT code, with the same PAW files. A threshold shift is the vacuum step of a blank, which is the same stack with a layer of HfO₂, less this stack's.", "check_against_measurements": "This method missed its check: for six elements, differences between mean shifts were 0.32 V off, where 0.25 was allowed and predicting no change gives 0.44. That supports a large change's direction, and not its size. The other quantities are unchecked. No measured shift was compared for Ce. No measured shift was compared for Te.", "limits": "There is no silicon channel, gate metal or fixed charge, and the layer was put at the interface by hand. The potentials have no explicit long-range electrostatics. PET-MAD's energies favour large dipoles more than r²SCAN's do, so it probably exaggerates differences between layers. The slab's free faces can set its gap. The melt's height is fixed by an assumed volume for each oxide, which the added thickness mostly repeats.", "note": "This is one small glass. Its step scatters from glass to glass by 0.6 to 1.2 V, depending on the layer, so only the mean of many is a prediction. A state's shares are as the DFT code divides it among the atoms, and another division would give other shares.", "zero_of_the_shifts": "The blank only adds HfO₂ to HfO₂, which should shift nothing, yet its vacuum step lies 0.26 ± 0.05 V from that of the stack with no layer, for an unknown cause. So the zero of these shifts is unsure by about that much, and those from the blank were mostly more negative than the measured ones.", "threshold_shift_of_all_cells_V": {"mean": -0.607, "standard_error": 0.07, "cells": 121, "mean_from_the_stack_with_no_layer": -0.352}, "r2SCAN": {"vacuum_step_hafnia_less_silica_eV": -0.848, "slab_gap_eV": 1.882, "highest_filled_state_shares": {"O": 0.93, "Si": 0.0, "Hf": 0.04, "Ce": 0.02, "Te": 0.0}, "lowest_empty_state_shares": {"O": 0.03, "Si": 0.0, "Hf": 0.0, "Ce": 0.96, "Te": 0.0}, "threshold_shift_V": -0.567, "largest_force_left_eV_per_angstrom": 0.051, "dopants": {"Ce": {"effective_coordination_number": 4.37, "oxygen_bond_angstrom": 2.189, "share_of_its_oxygens_on_Si": 0.35, "share_of_its_oxygens_on_Hf": 0.45}, "Te": {"effective_coordination_number": 3.37, "oxygen_bond_angstrom": 1.93, "share_of_its_oxygens_on_Si": 0.31, "share_of_its_oxygens_on_Hf": 0.31}}, "Si_O_Si_bridges": 43, "oxygens_on_one_Si": 10, "O_O_bonds": 0}, "structure_from_the_learned_potentials": {"cell_angstrom": [10.5, 10.5, 30.0], "elements": "O O O O O Si Si O Si Si Si O Si Si O O O Si O Si Si O O Si Si Si O O O O O Si O O O O O O O O Si O O O Si O O O O O O O O Si O O O Si Si O Si Si Si O Si O Si O O O O O Hf O O O Hf O Hf O O O O O O O Hf O O O Hf Hf O O O O Hf O O O O O O Hf Hf O Hf O Hf O O Hf O O Hf Hf O O Hf O Hf O Hf O Hf O Hf O O Hf O Hf O O Hf O O O O O O O Hf Hf O Ce O O O O O O O O Te O Ce O O Te O O Te O O Te Ce Ce", "tags": "101011000000111100101101001100010011001110100001010111001011010010110110211222221212112212212221212111111112222111222112211211122212121221211211111111111111111111111111", "positions_angstrom": [[9.77, 7.403, 10.945], [6.463, 9.793, 5.452], [6.279, 7.379, 12.657], [7.145, 3.904, 5.832], [4.803, 5.392, 11.977], [9.289, 0.8, 9.188], [5.062, 9.721, 6.29], [4.737, 3.018, 6.376], [2.286, 0.317, 6.369], [1.471, 7.931, 7.638], [6.609, 5.971, 8.725], [3.157, 4.156, 8.106], [1.061, 4.288, 13.073], [9.616, 5.896, 11.588], [1.172, 8.167, 9.244], [2.726, 4.196, 13.057], [5.326, 6.929, 8.35], [5.747, 4.28, 6.567], [8.683, 5.73, 12.909], [3.699, 2.698, 7.565], [0.211, 8.682, 10.478], [2.273, 2.357, 9.958], [3.79, 0.089, 5.733], [3.657, 4.302, 11.742], [8.681, 3.822, 6.4], [6.807, 9.943, 8.719], [9.76, 9.953, 9.96], [1.61, 6.985, 15.244], [4.597, 8.189, 6.18], [6.177, 4.528, 8.118], [0.676, 4.201, 8.744], [3.811, 1.795, 10.222], [8.748, 3.639, 8.02], [8.982, 10.395, 5.512], [10.11, 9.405, 20.889], [6.622, 6.168, 10.329], [1.889, 9.407, 7.081], [8.011, 6.479, 8.004], [9.72, 2.196, 9.942], [7.661, 0.792, 9.087], [2.133, 3.916, 9.349], [4.516, 2.015, 8.784], [4.334, 2.833, 11.389], [9.978, 0.842, 7.729], [9.97, 1.032, 6.113], [5.452, 10.163, 7.829], [8.366, 7.775, 5.69], [2.74, 4.84, 10.517], [2.732, 6.909, 7.386], [3.295, 6.194, 17.28], [0.962, 0.732, 5.505], [2.109, 0.766, 14.497], [3.96, 0.227, 10.644], [9.588, 9.698, 15.333], [9.45, 2.54, 5.753], [2.49, 1.681, 7.243], [4.453, 7.9, 10.919], [7.912, 9.303, 6.03], [4.941, 9.472, 11.058], [6.306, 9.425, 10.16], [9.066, 6.73, 6.744], [5.518, 6.724, 11.396], [4.341, 6.862, 7.041], [4.889, 5.607, 6.136], [5.545, 8.455, 13.649], [9.337, 5.275, 6.062], [9.695, 3.722, 9.327], [5.211, 9.725, 12.645], [0.046, 7.358, 7.074], [0.62, 5.448, 12.028], [9.179, 4.808, 10.406], [7.828, 9.237, 7.664], [9.659, 9.346, 23.008], [2.551, 3.854, 19.202], [5.565, 3.827, 15.218], [0.272, 0.596, 22.729], [6.99, 7.595, 24.099], [5.839, 2.346, 24.539], [4.399, 2.344, 23.019], [3.031, 9.337, 24.481], [5.18, 7.129, 18.847], [0.587, 5.846, 24.544], [4.904, 5.821, 20.99], [5.839, 5.849, 24.539], [5.958, 1.07, 15.65], [7.409, 2.439, 20.648], [6.991, 4.096, 24.104], [3.03, 5.84, 24.492], [5.608, 9.337, 20.923], [0.272, 4.094, 22.732], [9.656, 2.346, 23.011], [1.114, 7.7, 20.74], [2.994, 0.594, 22.534], [5.519, 4.094, 22.723], [3.03, 2.336, 24.498], [0.466, 5.369, 17.003], [9.658, 5.846, 23.007], [6.085, 9.247, 17.553], [0.587, 2.343, 24.548], [7.42, 5.588, 20.182], [4.758, 2.292, 20.902], [8.631, 3.936, 15.119], [5.57, 1.111, 18.731], [4.009, 2.385, 18.968], [9.051, 6.156, 19.042], [6.321, 8.814, 14.971], [7.013, 0.601, 17.333], [5.52, 7.592, 22.713], [4.402, 5.842, 23.018], [2.997, 7.582, 22.533], [8.278, 2.349, 24.476], [9.287, 9.185, 18.666], [7.846, 0.027, 19.233], [8.021, 7.903, 19.678], [1.739, 7.591, 24.118], [1.737, 4.091, 24.124], [8.247, 4.096, 22.52], [0.138, 7.603, 19.039], [3.778, 5.625, 19.19], [8.247, 0.6, 22.519], [6.988, 0.596, 24.102], [10.147, 5.863, 20.947], [1.096, 0.401, 20.464], [8.278, 9.346, 24.469], [0.893, 4.198, 20.418], [0.624, 9.46, 15.948], [6.458, 0.699, 20.524], [2.994, 4.083, 22.54], [0.588, 9.343, 24.546], [4.404, 9.342, 23.01], [0.466, 2.32, 20.953], [1.739, 0.592, 24.12], [0.51, 2.844, 12.638], [0.275, 7.596, 22.724], [6.34, 4.032, 20.677], [5.839, 9.346, 24.532], [8.279, 5.85, 24.471], [3.251, 9.235, 16.31], [8.249, 7.594, 22.517], [8.936, 7.633, 17.302], [2.174, 6.044, 20.319], [5.517, 0.596, 22.717], [9.363, 3.507, 17.15], [6.262, 7.479, 20.49], [1.01, 9.357, 11.715], [0.79, 0.744, 12.915], [0.254, 0.107, 18.643], [3.689, 2.267, 16.812], [9.982, 4.154, 19.047], [0.519, 2.392, 16.684], [5.186, 4.115, 18.979], [0.646, 4.751, 14.554], [6.975, 6.101, 15.07], [8.747, 10.15, 16.668], [2.34, 8.711, 14.756], [2.52, 1.086, 19.102], [1.663, 0.781, 16.972], [9.657, 0.358, 14.203], [8.352, 5.241, 17.386], [2.041, 5.23, 16.017], [4.126, 7.779, 14.224], [7.939, 2.315, 17.521], [4.6, 2.206, 15.116], [9.229, 8.308, 14.607], [2.237, 9.263, 20.572], [7.212, 4.554, 14.043], [5.264, 7.795, 16.634], [9.242, 6.46, 15.593]]}, "structure_after_r2SCAN": {"cell_angstrom": [10.5, 10.5, 30.0], "elements": "O O O O O Si Si O Si Si Si O Si Si O O O Si O Si Si O O Si Si Si O O O O O Si O O O O O O O O Si O O O Si O O O O O O O O Si O O O Si Si O Si Si Si O Si O Si O O O O O Hf O O O Hf O Hf O O O O O O O Hf O O O Hf Hf O O O O Hf O O O O O O Hf Hf O Hf O Hf O O Hf O O Hf Hf O O Hf O Hf O Hf O Hf O Hf O O Hf O Hf O O Hf O O O O O O O Hf Hf O Ce O O O O O O O O Te O Ce O O Te O O Te O O Te Ce Ce", "tags": "101011000000111100101101001100010011001110100001010111001011010010110110211222221212112212212221212111111112222111222112211211122212121221211211111111111111111111111111", "positions_angstrom": [[9.832, 7.428, 10.954], [6.463, 9.793, 5.452], [6.476, 7.373, 12.556], [7.145, 3.904, 5.832], [4.857, 5.389, 11.995], [9.292, 0.801, 9.193], [5.062, 9.721, 6.29], [4.737, 3.018, 6.376], [2.286, 0.317, 6.369], [1.471, 7.931, 7.638], [6.609, 5.971, 8.725], [3.157, 4.156, 8.106], [1.138, 4.31, 13.066], [9.718, 5.919, 11.58], [1.193, 8.176, 9.233], [2.795, 4.158, 13.036], [5.326, 6.929, 8.35], [5.747, 4.28, 6.567], [8.83, 5.741, 12.924], [3.699, 2.698, 7.565], [0.253, 8.71, 10.471], [2.288, 2.348, 9.971], [3.79, 0.089, 5.733], [3.719, 4.296, 11.727], [8.681, 3.822, 6.4], [6.807, 9.943, 8.719], [9.775, 9.952, 9.944], [2.013, 6.967, 15.204], [4.597, 8.189, 6.18], [6.177, 4.528, 8.118], [0.676, 4.201, 8.744], [3.833, 1.784, 10.223], [8.748, 3.639, 8.02], [8.982, 10.395, 5.512], [10.662, 9.263, 20.769], [6.648, 6.128, 10.315], [1.889, 9.407, 7.081], [8.011, 6.479, 8.004], [9.719, 2.201, 9.937], [7.663, 0.789, 9.092], [2.138, 3.913, 9.354], [4.516, 2.015, 8.784], [4.382, 2.821, 11.372], [9.978, 0.842, 7.729], [9.97, 1.032, 6.113], [5.452, 10.163, 7.829], [8.366, 7.775, 5.69], [2.793, 4.829, 10.505], [2.732, 6.909, 7.386], [3.76, 6.077, 17.171], [0.962, 0.732, 5.505], [2.44, 0.759, 14.326], [3.992, 0.217, 10.661], [9.992, 9.612, 15.21], [9.45, 2.54, 5.753], [2.49, 1.681, 7.243], [4.49, 7.878, 10.959], [7.912, 9.303, 6.03], [4.976, 9.452, 11.067], [6.319, 9.396, 10.145], [9.066, 6.73, 6.744], [5.579, 6.707, 11.398], [4.341, 6.862, 7.041], [4.889, 5.607, 6.136], [5.824, 8.449, 13.591], [9.337, 5.275, 6.062], [9.699, 3.726, 9.329], [5.32, 9.705, 12.637], [0.046, 7.358, 7.074], [0.727, 5.487, 12.023], [9.239, 4.832, 10.412], [7.828, 9.237, 7.664], [10.253, 9.192, 22.887], [3.075, 3.718, 19.06], [5.77, 3.806, 15.194], [0.865, 0.443, 22.608], [7.584, 7.442, 23.978], [6.433, 2.192, 24.417], [4.993, 2.19, 22.898], [3.625, 9.184, 24.36], [5.706, 6.98, 18.708], [1.18, 5.693, 24.423], [5.449, 5.662, 20.852], [6.433, 5.696, 24.417], [6.503, 1.139, 15.582], [7.921, 2.285, 20.561], [7.585, 3.943, 23.983], [3.623, 5.687, 24.371], [6.133, 9.176, 20.803], [0.866, 3.941, 22.611], [10.25, 2.193, 22.89], [1.67, 7.554, 20.613], [3.588, 0.441, 22.412], [6.113, 3.94, 22.601], [3.624, 2.183, 24.376], [0.945, 5.334, 17.013], [10.251, 5.693, 22.886], [6.614, 9.128, 17.444], [1.181, 2.19, 24.427], [7.973, 5.446, 20.08], [5.282, 2.144, 20.784], [8.832, 3.856, 15.027], [6.077, 0.967, 18.619], [4.527, 2.239, 18.876], [9.607, 6.037, 18.935], [6.69, 8.854, 14.838], [7.511, 0.5, 17.23], [6.114, 7.439, 22.592], [4.996, 5.689, 22.897], [3.59, 7.428, 22.412], [8.872, 2.196, 24.355], [9.798, 9.076, 18.58], [8.35, -0.107, 19.133], [8.546, 7.764, 19.56], [2.333, 7.438, 23.996], [2.331, 3.938, 24.003], [8.841, 3.942, 22.398], [0.674, 7.495, 18.923], [4.315, 5.468, 19.069], [8.84, 0.447, 22.398], [7.582, 0.443, 23.981], [10.707, 5.72, 20.81], [1.638, 0.254, 20.354], [8.872, 9.193, 24.348], [1.415, 4.049, 20.265], [1.054, 9.392, 15.758], [6.97, 0.555, 20.419], [3.588, 3.93, 22.419], [1.182, 9.19, 24.424], [4.998, 9.189, 22.889], [1.024, 2.18, 20.833], [2.333, 0.438, 23.999], [0.532, 2.902, 12.605], [0.869, 7.443, 22.602], [6.882, 3.892, 20.548], [6.433, 9.192, 24.41], [8.873, 5.696, 24.35], [3.636, 9.265, 16.177], [8.843, 7.44, 22.395], [9.467, 7.542, 17.203], [2.725, 5.897, 20.202], [6.111, 0.442, 22.596], [9.824, 3.413, 17.009], [6.795, 7.325, 20.36], [1.097, 9.407, 11.656], [1.053, 0.824, 12.834], [0.764, 0.002, 18.531], [4.127, 2.109, 16.715], [10.486, 3.987, 18.915], [0.983, 2.334, 16.509], [5.717, 3.96, 18.848], [0.816, 4.774, 14.57], [7.229, 6.079, 15.116], [9.23, 10.029, 16.592], [2.724, 8.67, 14.655], [3.027, 0.957, 18.981], [2.104, 0.694, 16.871], [9.976, 0.324, 14.143], [8.835, 5.152, 17.294], [2.447, 5.226, 15.95], [4.491, 7.686, 14.233], [8.493, 2.176, 17.487], [5.022, 2.091, 15.041], [9.607, 8.236, 14.484], [2.783, 9.122, 20.436], [7.41, 4.561, 14.041], [5.74, 7.696, 16.528], [9.623, 6.385, 15.493]]}, "run_times": ["melt and quench of 2 cells with the learned potential PET-MAD, 64 runs (168 atoms): 3,313 to 7,117 s each on 4 vCPUs (AMD EPYC).", "r²SCAN relaxation, 127 runs (168 atoms): 425 to 18,325 s each on 16 vCPUs (AMD EPYC, Intel Xeon).", "HSE06 single point, 4 runs (168 atoms): 764 to 3,109 s each on 16 vCPUs (AMD EPYC, Intel Xeon)."]}